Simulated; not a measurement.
{"material": "amorphous SiO₂/largely crystalline HfO₂ with an oxide layer of 50% Ge and 50% Li, at 3.6×10¹⁴ cations/cm²", "family": "thinner and thicker dipole layers between amorphous silica and largely crystalline hafnia", "design": {"dopant": "Li", "codopant": "Ge", "share": 50, "cations": 4}, "added_cations_1e14_per_cm2": {"Ge": 1.81, "Li": 1.81}, "method": "Learned potentials made this structure. NEP89 quenched the two films, and PET-MAD relaxed them, and then, with every mass set to 25 u, melted the middle of the stack at 5000 K, held it at 3200 K for 4.5 ps, cooled it to 1400 K in 9 ps and then to 100 K, and relaxed it. r²SCAN at 500 eV (PAW, Γ point, dipole correction) then relaxed it for up to 12 steps, towards 0.12 eV/Å. Atoms tagged 0 stayed where the potentials put them, and those tagged 2 moved as one body. The undoped stacks' and crystalline oxides' values were calculated beforehand in the DFT code, with the same PAW files. A threshold shift is the vacuum step of a blank, which is the same stack with a layer of HfO₂, less this stack's. The blank's layer has as many cations as this one. What HSE06 adds to the blank is taken from a blank with eight. No cell was tested for whether bonds still join the silica to the hafnia.", "check_against_measurements": "At this dose the method failed its check. With La, Al and Y, mean shifts from the blank were 0.165 V off, where predicting no shift gives 0.166, though the three came out in the measured order. From the stack with no layer, which wasn't the check's zero, they were 0.05 V off. The measured values were interpolated or scaled from other doses, and the other elements and quantities are unchecked at this one. No measured shift was compared for Ge. No measured shift was compared for Li.", "limits": "There is no silicon channel, gate metal or fixed charge, and the layer was put at the interface by hand. The potentials have no explicit long-range electrostatics. PET-MAD's energies favour large dipoles more than r²SCAN's do, so it probably exaggerates differences between layers. The slab's free faces can set its gap. The melt's height is fixed by an assumed volume for each oxide, which the added thickness mostly repeats.", "note": "This is one small glass. Its step scatters from glass to glass by 0.6 to 1.2 V, depending on the layer, so only the mean of many is a prediction. A state's shares are as the DFT code divides it among the atoms, and another division would give other shares.", "zero_of_the_shifts": "The blank only adds HfO₂ to HfO₂, which should shift nothing, yet its vacuum step lies 0.21 ± 0.05 V from that of the stack with no layer, for an unknown cause. So the zero of these shifts is unsure by about that much, and those from the blank were mostly more negative than the measured ones.", "threshold_shift_of_all_cells_V": {"mean": -0.476, "standard_error": 0.076, "cells": 126, "mean_from_the_stack_with_no_layer": -0.257}, "r2SCAN": {"vacuum_step_hafnia_less_silica_eV": -0.517, "slab_gap_eV": 4.148, "highest_filled_state_shares": {"O": 0.94, "Si": 0.01, "Hf": 0.04, "Ge": 0.0, "Li": 0.0}, "lowest_empty_state_shares": {"O": 0.42, "Si": 0.01, "Hf": 0.49, "Ge": 0.08, "Li": 0.0}, "threshold_shift_V": -0.733, "largest_force_left_eV_per_angstrom": 0.068, "dopants": {"Ge": {"effective_coordination_number": 4.34, "oxygen_bond_angstrom": 1.775, "share_of_its_oxygens_on_Si": 0.33, "share_of_its_oxygens_on_Hf": 0.67}, "Li": {"effective_coordination_number": 2.98, "oxygen_bond_angstrom": 2.028, "share_of_its_oxygens_on_Si": 0.86, "share_of_its_oxygens_on_Hf": 0.71}}, "Si_O_Si_bridges": 41, "oxygens_on_one_Si": 14, "O_O_bonds": 0}, "structure_from_the_learned_potentials": {"cell_angstrom": [10.5, 10.5, 27.0], "elements": "O O Si O O O O O O Si Si Si Si O O Si O Si O O O Si Si O O Si O O Si O O O O Si O Si Si O O Si O O O O O O O O Si O O O Si O O O O Si Si Si Si O Si Si O O O O O Si O O Hf O O Hf O Hf Hf O O O Hf Hf O O Hf O Hf O Hf O O O Hf O Hf O O O O O Hf O O O O O O O O O O O O O O O O Hf O O Hf Hf O O O Hf O O Hf Hf O O O Hf O O Hf Hf O Hf Hf Hf O O O Ge O Li Ge O Li", "tags": "110010010100100011101110111010101001111001101001011001010110000100111010212121212121211122222212111112212222111211112111111211222211222212212122111111111", "positions_angstrom": [[0.702, 4.729, 10.787], [4.497, 8.579, 9.756], [0.344, 5.976, 6.048], [9.718, 9.804, 5.236], [4.771, 2.661, 10.378], [4.152, 6.838, 7.735], [7.251, 0.693, 5.121], [9.49, 6.621, 10.907], [0.529, 8.757, 7.355], [2.2, 1.998, 15.637], [0.458, 9.596, 8.727], [3.5, 6.407, 6.308], [5.919, 5.907, 12.529], [6.832, 5.11, 6.598], [0.654, 3.058, 7.779], [5.507, 4.121, 6.466], [7.142, 1.303, 13.495], [8.188, 9.305, 10.337], [7.894, 5.582, 8.984], [6.113, 8.684, 7.74], [3.068, 1.955, 8.294], [4.036, 3.112, 8.975], [7.989, 6.385, 10.376], [4.323, 5.068, 5.851], [1.453, 7.129, 11.452], [1.699, 8.71, 11.326], [5.12, 4.497, 12.446], [5.189, 3.599, 7.974], [1.453, 1.956, 8.631], [5.562, 2.706, 5.594], [8.835, 2.585, 15.105], [8.28, 10.356, 7.324], [9.654, 0.519, 13.929], [6.818, 10.139, 8.007], [4.544, 0.043, 5.204], [1.932, 3.738, 10.661], [4.382, 3.156, 11.96], [4.758, 1.845, 12.738], [9.569, 9.324, 9.514], [5.759, 1.071, 5.758], [3.595, 9.379, 7.355], [5.045, 7.14, 11.915], [7.167, 5.637, 11.517], [9.48, 6.137, 6.977], [5.55, 0.56, 16.008], [8.721, 3.647, 7.328], [3.735, 7.748, 5.346], [1.623, 9.16, 9.764], [0.486, 8.895, 5.721], [1.347, 2.295, 10.206], [7.43, 7.891, 10.156], [1.92, 6.02, 6.525], [4.563, 8.34, 8.159], [1.163, 2.944, 14.752], [1.916, 9.595, 5.276], [2.965, 4.243, 9.478], [0.292, 7.362, 5.151], [4.642, 8.616, 11.391], [8.641, 1.785, 13.676], [8.717, 0.44, 5.852], [3.476, 9.358, 5.726], [0.119, 4.393, 5.569], [10.071, 3.192, 6.563], [0.298, 6.033, 11.628], [9.642, 1.796, 5.851], [0.574, 0.648, 8.351], [3.148, 8.967, 11.961], [3.231, 1.047, 14.867], [0.115, 5.639, 13.17], [8.234, 5.179, 7.465], [5.47, 9.862, 11.966], [5.866, 0.78, 7.354], [6.599, 5.884, 20.353], [6.383, 6.246, 14.02], [4.85, 6.998, 20.062], [10.138, 4.055, 14.238], [6.598, 4.511, 21.825], [4.939, 4.724, 17.68], [1.352, 3.22, 21.453], [1.534, 8.526, 15.933], [3.101, 4.512, 21.824], [6.281, 8.449, 17.624], [8.351, 8.471, 21.449], [8.203, 9.158, 17.75], [1.353, 9.726, 19.866], [4.296, 8.632, 15.855], [8.585, 4.56, 17.614], [10.114, 5.702, 18.245], [3.099, 5.884, 20.35], [3.1, 9.761, 21.825], [10.1, 0.638, 20.349], [10.1, 4.514, 21.826], [3.1, 2.07, 21.879], [6.6, 7.32, 21.878], [1.374, 9.745, 17.727], [1.352, 4.475, 19.869], [9.679, 1.494, 16.658], [8.441, 9.625, 11.89], [8.246, 0.112, 16.45], [6.751, 5.412, 18.126], [9.276, 5.21, 15.745], [8.348, 4.476, 19.87], [8.351, 3.22, 21.452], [6.411, 9.105, 14.35], [10.1, 2.072, 21.877], [3.099, 7.32, 21.875], [4.85, 1.749, 20.062], [10.1, 7.323, 21.877], [2.562, 3.099, 16.837], [4.745, 6.099, 16.242], [7.124, 10.367, 9.614], [8.349, 9.725, 19.865], [10.15, 8.432, 17.609], [0.715, 9.589, 12.248], [9.269, 2.962, 12.759], [6.398, 0.476, 18.308], [8.35, 7.0, 20.061], [1.361, 5.912, 16.203], [3.03, 8.384, 18.113], [5.476, 0.327, 13.906], [3.078, 0.404, 18.191], [7.918, 2.586, 17.441], [4.698, 9.733, 17.62], [6.6, 0.635, 20.352], [1.115, 0.844, 16.282], [3.089, 5.595, 18.197], [10.1, 9.764, 21.818], [1.351, 8.471, 21.449], [4.85, 9.722, 19.868], [1.352, 1.752, 20.062], [10.163, 7.249, 15.923], [1.352, 4.49, 17.694], [4.851, 4.473, 19.867], [6.601, 2.07, 21.878], [6.601, 9.762, 21.824], [4.851, 8.468, 21.451], [10.277, 3.236, 17.539], [8.35, 1.751, 20.061], [3.1, 0.635, 20.353], [6.244, 7.598, 15.514], [1.35, 7.0, 20.06], [3.007, 7.181, 16.583], [10.099, 5.886, 20.353], [4.851, 3.219, 21.451], [5.395, 3.035, 16.916], [10.139, 0.385, 18.3], [2.792, 3.535, 12.005], [6.482, 1.669, 17.004], [9.782, 8.18, 14.206], [5.785, 0.951, 10.999], [9.7, 9.488, 13.104], [8.166, 7.578, 16.338], [2.358, 9.852, 14.712]]}, "structure_after_r2SCAN": {"cell_angstrom": [10.5, 10.5, 27.0], "elements": "O O Si O O O O O O Si Si Si Si O O Si O Si O O O Si Si O O Si O O Si O O O O Si O Si Si O O Si O O O O O O O O Si O O O Si O O O O Si Si Si Si O Si Si O O O O O Si O O Hf O O Hf O Hf Hf O O O Hf Hf O O Hf O Hf O Hf O O O Hf O Hf O O O O O Hf O O O O O O O O O O O O O O O O Hf O O Hf Hf O O O Hf O O Hf Hf O O O Hf O O Hf Hf O Hf Hf Hf O O O Ge O Li Ge O Li", "tags": "110010010100100011101110111010101001111001101001011001010110000100111010212121212121211122222212111112212222111211112111111211222211222212212122111111111", "positions_angstrom": [[0.713, 4.842, 10.701], [4.451, 8.537, 9.748], [0.344, 5.976, 6.048], [9.718, 9.804, 5.236], [4.725, 2.665, 10.362], [4.152, 6.838, 7.735], [7.251, 0.693, 5.121], [9.393, 6.604, 11.008], [0.529, 8.757, 7.355], [2.149, 1.749, 15.497], [0.458, 9.596, 8.727], [3.5, 6.407, 6.308], [5.861, 5.837, 12.464], [6.832, 5.11, 6.598], [0.654, 3.058, 7.779], [5.507, 4.121, 6.466], [6.96, 1.187, 13.512], [8.176, 9.318, 10.32], [7.913, 5.617, 8.964], [6.113, 8.684, 7.74], [3.054, 1.953, 8.29], [4.02, 3.117, 8.961], [7.936, 6.39, 10.37], [4.323, 5.068, 5.851], [1.307, 7.211, 11.605], [1.65, 8.762, 11.397], [5.049, 4.442, 12.445], [5.189, 3.599, 7.974], [1.443, 1.959, 8.632], [5.562, 2.706, 5.594], [8.635, 2.529, 15.083], [8.28, 10.356, 7.324], [9.489, 0.46, 14.038], [6.818, 10.139, 8.007], [4.544, 0.043, 5.204], [1.899, 3.797, 10.611], [4.301, 3.123, 11.941], [4.64, 1.786, 12.681], [9.552, 9.295, 9.482], [5.759, 1.071, 5.758], [3.595, 9.379, 7.355], [4.963, 7.083, 11.905], [7.035, 5.564, 11.381], [9.48, 6.137, 6.977], [5.377, 0.338, 15.968], [8.721, 3.647, 7.328], [3.735, 7.748, 5.346], [1.578, 9.175, 9.823], [0.486, 8.895, 5.721], [1.305, 2.346, 10.189], [7.402, 7.907, 10.178], [1.92, 6.02, 6.525], [4.563, 8.34, 8.159], [1.014, 2.636, 14.658], [1.916, 9.595, 5.276], [2.95, 4.263, 9.43], [0.292, 7.362, 5.151], [4.608, 8.572, 11.375], [8.435, 1.71, 13.668], [8.717, 0.44, 5.852], [3.476, 9.358, 5.726], [0.119, 4.393, 5.569], [10.071, 3.192, 6.563], [0.231, 6.03, 11.673], [9.642, 1.796, 5.851], [0.574, 0.648, 8.351], [3.127, 8.94, 11.984], [3.158, 0.808, 14.659], [0.08, 5.47, 13.165], [8.234, 5.179, 7.465], [5.442, 9.826, 11.892], [5.866, 0.78, 7.354], [6.536, 5.585, 20.21], [6.426, 6.123, 13.92], [4.787, 6.699, 19.919], [10.052, 3.886, 14.209], [6.534, 4.212, 21.682], [4.917, 4.41, 17.486], [1.288, 2.922, 21.31], [1.46, 8.266, 15.801], [3.038, 4.213, 21.681], [6.242, 8.212, 17.501], [8.287, 8.172, 21.306], [8.126, 8.992, 17.6], [1.29, 9.427, 19.723], [4.214, 8.377, 15.785], [8.504, 4.246, 17.491], [10.056, 5.374, 18.123], [3.036, 5.585, 20.207], [3.036, 9.462, 21.682], [10.037, 0.339, 20.206], [10.037, 4.215, 21.683], [3.037, 1.772, 21.737], [6.537, 7.022, 21.735], [1.31, 9.453, 17.59], [1.288, 4.176, 19.726], [9.671, 1.263, 16.434], [8.463, 9.704, 11.852], [8.026, 0.033, 16.296], [6.692, 5.15, 17.984], [9.163, 5.07, 15.651], [8.285, 4.177, 19.727], [8.287, 2.921, 21.31], [6.204, 8.969, 14.239], [10.037, 1.774, 21.734], [3.036, 7.021, 21.732], [4.787, 1.45, 19.919], [10.037, 7.025, 21.734], [2.583, 2.86, 16.646], [4.707, 5.843, 16.106], [7.119, 10.378, 9.603], [8.285, 9.426, 19.722], [10.061, 8.179, 17.473], [0.743, 9.701, 12.363], [9.13, 2.826, 12.727], [6.371, 0.183, 18.19], [8.286, 6.701, 19.918], [1.278, 5.65, 16.069], [2.931, 8.095, 17.998], [5.244, 0.207, 13.881], [2.996, 0.132, 18.056], [7.988, 2.263, 17.471], [4.631, 9.489, 17.514], [6.536, 0.336, 20.209], [1.118, 0.548, 16.129], [3.053, 5.311, 18.042], [10.036, 9.465, 21.676], [1.288, 8.172, 21.306], [4.786, 9.423, 19.725], [1.288, 1.453, 19.919], [10.08, 7.052, 15.763], [1.311, 4.245, 17.556], [4.788, 4.174, 19.724], [6.538, 1.772, 21.735], [6.537, 9.463, 21.681], [4.787, 8.169, 21.308], [10.291, 2.99, 17.245], [8.286, 1.453, 19.918], [3.036, 0.336, 20.21], [6.155, 7.447, 15.397], [1.286, 6.702, 19.917], [2.95, 6.905, 16.459], [10.036, 5.587, 20.21], [4.788, 2.921, 21.308], [5.615, 2.812, 16.69], [10.029, 0.122, 18.089], [2.727, 3.568, 11.969], [6.598, 1.325, 16.838], [9.76, 8.067, 14.044], [5.739, 0.97, 11.073], [9.66, 9.482, 13.103], [8.111, 7.529, 16.101], [2.064, 9.677, 14.512]]}, "run_times": ["melt and quench of 2 cells with the learned potential PET-MAD, 64 runs (153 atoms): 1,897 to 5,195 s each on 4 vCPUs (AMD EPYC, Intel Xeon).", "r²SCAN relaxation, 127 runs (153 atoms): 91 to 842 s each on 16 vCPUs (AMD EPYC, Intel Xeon).", "HSE06 single point, 4 runs (153 atoms): 380 to 517 s each on 16 vCPUs (AMD EPYC)."]}